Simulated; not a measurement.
{"formula": "Bi2O2S", "space_group": "I4/mmm", "property": "surface energy and band edges", "of": {"face": "(1 0 1)", "termination": "Bi, with O at 0.39 Å beneath it as cut"}, "method": {"name": "r²SCAN on a slab, with HSE06 for the band edges that are marked so", "program": "dft", "known_error": "In our tests on ten faces, ionisation energies were on average 0.4 eV off in HSE06 and 0.8 in r²SCAN, and up to 1.1 and 1.7 too low (MgO), and seven faces' affinities 0.3 and 0.4 eV off on average, and up to 0.9 and 1.2; the surface energy is untested."}, "notes": ["The cut breaks 16.5 Bi–S (3.22 Å) and 8.3 Bi–O (2.30 Å) bonds per nm², for the two new faces together.", "The slab is bare and stoichiometric. A learned potential (PET-OMat) chose its cut and starting positions, from which r²SCAN relaxed it, with its middle held. A reconstruction may have been missed.", "The remaining notes are on the crystal's structure and ground state.", "Without spin–orbit coupling, the gap in r²SCAN of a compound of Pb, Bi or Po can be far wider than the real one, as it is in PbTe and Bi₂Te₃.", "With spin–orbit coupling a gap in r²SCAN is usually too narrow, so it needn't be nearer the real one than the gap without."], "values": {"surface_energy_J_per_m2": 0.43, "ionisation_energy_eV": 4.5, "electron_affinity_eV": 3.29, "ionisation_energy_hse06_eV": 4.75, "electron_affinity_hse06_eV": 3.2, "gap_at_face_eV": 1.21, "tensile_surface_stress_averaged_over_directions_N_per_m": 0.9, "outer_atoms_move_out_from_slab_middle_A": {"Bi": -0.13}}, "structure": {"cell": {"a": 3.839, "c": 12.029}, "sites": [["Bi", "4e", 0, 0, 0.356], ["O", "4d", 0, 0.5, 0.25], ["S", "2a", 0, 0, 0]], "relaxed_in": "r²SCAN", "starting_structure": "a calculated one from the Alexandria database", "slab": {"atoms": 30, "thickness_A": 21.9, "surface_cell": {"a": 3.84, "b": 6.6, "gamma": 106.9}}}, "ground_state": {"method": "r²SCAN", "program": "dft", "energy_above_hull_meV_per_atom": 0, "magnetic_order": "none"}, "notes_on_the_results": {"notes": ["The values leave out spin–orbit coupling, which takes the crystal's gap from 1.21 to 0.94 eV, and can move both band edges."]}, "run_times": {"this_property": ["The learned potential PET-OMat, first guess at the structure, which DFT may not use (5 atoms): 7 s on 4 vCPUs (AMD EPYC).", "The learned potential PET-OMat, screening and relaxations of candidate slabs, 3 runs (at most 128 atoms): from 39 s (1 face) to 3.3 min (12 faces) on 16 vCPUs (AMD EPYC), summing to 4.8 min.", "r²SCAN relaxation in a fixed cell, 5 runs (cell with vacuum): from 16 s (20 atoms, 15 k-points, 8 steps) to 44 s (30 atoms, 10 k-points, 18 steps) on 16 vCPUs (AMD EPYC), summing to 2.5 min.", "r²SCAN single point, 4 runs (cell with vacuum): from 12 s (30 atoms, 18 k-points) to 24 s (40 atoms, 18 k-points) on 16 vCPUs, summing to 67 s.", "r²SCAN single point, 6 runs: from 6 s (5 atoms, 162 k-points) to 31 s (30 atoms, 8 k-points, cell with vacuum) on 4 vCPUs (AMD EPYC), summing to 98 s.", "r²SCAN single point with band energies, 2 runs (cell with vacuum): 30 s (30 atoms, 36 k-points, bands at 32 k-points) and 42 s (40 atoms, 18 k-points, bands at 35 k-points) on 16 vCPUs (AMD EPYC).", "r²SCAN single point with band energies, 2 runs (5 atoms, bands at 1 k-point): 4 s (72 k-points) and 6 s (147 k-points) on 4 vCPUs (AMD EPYC).", "HSE06 single point with band energies (5 atoms, 147 k-points, bands at 6 k-points): 11 s on 16 vCPUs (AMD EPYC).", "HSE06 single point, 2 runs (8 k-points, cell with vacuum): 27 s (20 atoms) and 61 s (30 atoms) on 16 vCPUs (AMD EPYC).", "Together these used 3.1 vCPU-hours.", "These runs were for 3 cuts of its faces together."]}}